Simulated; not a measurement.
{"formula": "InSeBr", "space_group": "P2_1/c", "property": "relaxed structure and formation energy", "method": {"name": "r²SCAN+rVV10", "program": "dft", "known_error": "On layered crystals in our tests, it missed measured formation enthalpies by 0.08 eV per atom and volumes by 1.9% on average. Its competing phases and elements may have used any of our builds. Put on one zero, their energies agreed within 0.13 meV per atom in nine of ten, but about one magnetic run in fifty ended in another state."}, "notes": ["The hull is built from a list of measured and predicted phases of these elements, in the same method. Most of those were relaxed by a learned potential and then loosely by DFT, which in a few left the potential's cell as it was.", "The formation energy is relative to fcc In, trigonal Se and solid Br₂.", "The gap in r²SCAN+rVV10 is typically 20 to 30% too narrow, by our tests."], "caution": "Some of these results are doubtful; see the notes after them.", "values": {"formation_energy_eV_per_atom": -0.847, "energy_above_hull_meV_per_atom": 0, "cohesive_energy_eV_per_atom": 3.12, "band_gap_eV": 2.2, "gap_is_direct": true, "least_direct_gap_eV": 2.2, "density_g_per_cm3": 5.33, "volume_Å3_per_atom": 28.41, "magnetic_order": "none", "dimensions_of_bonding": 2, "is_polar": false, "nearest_neighbours_Å": {"In–Se": 2.62, "In–Br": 2.8}, "neighbours": {"In": "3 Se (1 at 2.62, 1 at 2.64 and 1 at 2.68 Å) and 3 Br (1 at 2.80, 1 at 2.82 and 1 at 3.18 Å)", "Se": "3 In (1 at 2.62, 1 at 2.64 and 1 at 2.68 Å)", "Br": "3 In (1 at 2.80, 1 at 2.82 and 1 at 3.18 Å, the nearest two 87° apart)"}, "shortest_distances_of_other_pairs_Å": {"In–In": 3.64}, "lowest_mixture_of_other_formulas": [{"formula": "In2Se3", "space_group": "I4_1/amd", "share_of_atoms": 0.556, "formation_energy_eV_per_atom": -0.674, "structure_is_by_analogy": true}, {"formula": "InBr3", "space_group": "C2/m", "share_of_atoms": 0.444, "formation_energy_eV_per_atom": -1.007, "structure_is_from": "the Materials Project"}], "energy_above_that_mixture_meV_per_atom": -25}, "measured": ["Measured on InSeBr (CdCl2 type, R-3m): density 5.11 g/cm³ (experimental density, not X-ray)."], "structure": {"cell": {"a": 6.888, "b": 7.635, "c": 7.028, "beta": 112.71}, "sites": [["In", "4e", -0.0291, 0.1278, 0.2722], ["Se", "4e", 0.2374, 0.6203, 0.9745], ["Br", "4e", 0.2629, 0.1225, 0.0154]], "relaxed_in": "r²SCAN+rVV10", "before_relaxation": {"source": "a calculated one, made by putting other elements into a structure from the Materials Project or the Crystallography Open Database and relaxing it with the learned potential PET-OMat", "space_group": "P2_1/c", "cell": {"a": 8.221, "b": 7.442, "c": 7.91, "beta": 116.02}, "sites": [["In", "4e", 0.0441, 0.1893, 0.3807], ["Se", "4e", 0.1641, 0.6477, 0.9352], ["Br", "4e", 0.3078, 0.1172, 0.0977]]}}, "notes_on_the_results": {"notes": ["DFT reaches this structure both by itself and after a learned potential has taken the relaxation's first steps. No distortion of lower symmetry was looked for, except any that an order of spins or orbitals brings, so the crystal may be unstable against one.", "The crystal's relaxation moved far from the starting structure.", "Through its 3 Se and 3 Br, In shares edges with 6 In.", "The strongest bonds, judged by their lengths, form layers, and the shortest contact between those is Br–Br at 3.84 Å.", "No moments survive from a start with parallel spins.", "The band gap is direct, at Γ. The conduction bands are as low at the zone-boundary point k = (0.5, 0, −0.5), to within 0.01 eV. Here k is in the reciprocal axes of the conventional cell."]}, "run_times": {"relaxation_and_ground_state": ["r²SCAN+rVV10 single point, 2 runs (12 atoms, 3×3×3 k-mesh, spin-polarised): 18 to 19 s each on 4 vCPUs (Intel Xeon).", "r²SCAN+rVV10 relaxation, 4 runs (12 atoms): from 10 s (36 k-points, 5 steps) to 22 s (16 k-points, 11 steps) on 16 vCPUs (Intel Xeon), summing to 60 s.", "r²SCAN+rVV10 relaxation (12 atoms, 16 k-points, 2 steps): 16 s on 4 vCPUs (Intel Xeon).", "r²SCAN+rVV10 single point with band energies (12 atoms, 36 k-points, bands at 75 k-points): 24 s on 16 vCPUs (Intel Xeon).", "r²SCAN+rVV10 single point with band energies (12 atoms, 36 k-points, bands at 19 k-points): 26 s on 4 vCPUs (Intel Xeon).", "Together these used 28 vCPU-minutes."]}}